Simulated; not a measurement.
{"formula": "RbI", "space_group": "Fm-3m", "property": "the band gap in LAK, TASK, mTASK or HLE17, semilocal stand-ins for a hybrid", "method": {"name": "a meta-GGA made for gaps, starting from the crystal as relaxed in r²SCAN+rVV10", "program": "VASP 6.6.1", "settings": {"functional": "LAK"}, "run_in": "LAK", "in_general": "Each meta-GGA is self-consistent on the ground state's structure and magnetic order, without spin–orbit coupling. In our tests against measured gaps, mean errors for s–p semiconductors and wide-gap insulators were: TASK +0.1 and −0.5 eV, mTASK +0.4 and +0.5, LAK −0.2 and −2.4, HLE17 −0.3 and −1.7, and r²SCAN −0.6 and −2.5. All were low for oxides with empty d shells, and TASK averaged −0.7 in oxides and fluorides. VASP gives the levels, and our own scripts find the band edges. Any check in GPAW calls Libxc through a wrapper of our own for LAK and HLE17, and makes some of its PAW files afresh."}, "values": {"band_gap_in_LAK_in_eV": 4.39, "excess_of_the_least_direct_gap_over_the_band_gap_in_LAK_in_eV": 0}, "structure": {"cell": {"a": 7.303}, "sites": [["Rb", "4a", 0, 0, 0], ["I", "4b", 0.5, 0.5, 0.5]], "relaxed_in": "r²SCAN+rVV10", "starting_structure": "a measured one from the Crystallography Open Database"}, "notes_on_the_results": {"notes": ["Band gap in LAK, by VASP, on the structure that r²SCAN+rVV10 gave: 4.39 eV, direct, at Γ.", "Band gap in r²SCAN+rVV10 itself, by our DFT code in the ground state: 4.43 eV, direct, at Γ."]}, "run_times": {"this_calculation": ["VASP, LAK ground state and band-edge search (2 atoms, 5×5×5 k-mesh): 41 s on 16 vCPUs (AMD EPYC)."]}}